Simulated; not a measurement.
{"formula": "Rb3U3NpS8", "space_group": "R-3m", "property": "Mössbauer parameters", "of": {"nucleus": "237Np"}, "method": {"name": "r²SCAN+rVV10", "program": "dft", "known_error": "In our tests its isomer shifts missed 6 measured ones by 6 mm/s on average, of a range of 92."}, "notes": ["The parameters are for atoms at rest. They are calculated with harder PAW data than usual. Velocities are for the γ ray of 59.54 keV. The coupling is eQVzz, for the ground level's tabulated quadrupole moment Q of +3886 mb (Stone, IAEA, INDC(NDS)-0833, 2021).", "The isomer shift is against NpAl₂, from the density at the nucleus by a straight line that is fitted to the measured shifts of 6 sites. So few sites, of which only one is in a metal, make the known error itself unsure. The one of Np(VI) was missed by 16 mm/s when it was left out of the fit. We haven't compared this nucleus's calculated couplings with measured ones.", "Spin–orbit coupling is left out, which can move the gradients at and beside U and Np. In our tests it moved some heavy elements' by next to nothing, and Bi's in Bi₂Se₃ by over half.", "The gradients are those of the magnetic state, whose order, uneven filling of the orbitals or slight distortion can give a site a gradient or an asymmetry that the structure's symmetry forbids.", "The remaining notes are on the crystal's structure and ground state.", "A partly filled 5f shell has several states in r²SCAN, and a calculation can end in one that is up to 0.1 eV per atom above the lowest, with another gap and another ranking of the magnetic orders.", "The ground state's moments on uranium and neptunium are the spins alone, without the orbital moments that spin–orbit coupling brings. The real moments on uranium and neptunium, and their order, may be quite different, or they may vanish.", "r²SCAN puts the filled 5f levels of uranium and neptunium too high and the empty ones too low, which can close a gap, and then makes its magnetic order unreliable.", "r²SCAN+rVV10 can give a metal moments that are too large, or that the real one lacks, and can choose the wrong order."], "caution": "The crystal's structure or ground state is in some doubt; see the notes after the results.", "structure": {"cell": {"a": 8.209, "c": 23.037}, "sites": [["Rb", "9d", 0.5, 0, 0.5], ["U", "9e", 0.5, 0, 0], ["Np", "3a", 0, 0, 0], ["S", "6c", 0, 0, 0.2683], ["S", "18h", 0.1654, 0.8346, 0.6029]], "relaxed_in": "r²SCAN+rVV10", "starting_structure": "a calculated one from the Alexandria database"}, "values": {"sites": {"Np": {"isomer_shift_mm_per_s": 16, "quadrupole_coupling_mm_per_s": null}}}, "ground_state": {"method": "r²SCAN+rVV10", "program": "dft", "energy_above_hull_meV_per_atom": 8, "magnetic_order": "ferromagnetic", "kind_of_order_is_decided_in_this_method": false}, "notes_on_the_results": {"notes": ["At Np the calculation gives a quadrupole coupling eQVzz of +24.68 mm/s, from Vzz = +12.6 along c and η = 0, with Vzz in 10²¹ V/m².", "No quadrupole coupling is given as a value, since the f shell may be partly filled, and this calculation can't be relied on for which of its orbitals are filled.", "No hyperfine field is given, since at Np it usually comes mostly from the 5f electrons' orbital moment, which needs spin–orbit coupling.", "The remaining notes are on the crystal's structure and ground state.", "The magnetic order is undecided, since the lowest states are too close to rank with confidence.", "Spin–orbit coupling takes the ground state's density of states at the Fermi level from 0.24 to 0.49 per eV per atom."]}, "run_times": {"this_property": ["r²SCAN+rVV10 single point with electric field gradients, 2 runs (15 atoms, spin-polarised, 800 eV cutoff): 12 min (6×6×6 k-mesh) and 15 min (448 k-points) on 16 vCPUs (Intel Xeon)."]}}